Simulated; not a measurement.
{"formula": "Sr2ScRuO6", "space_group": "Fm-3m", "property": "relaxed structure and formation energy", "method": {"name": "r²SCAN", "program": "dft", "known_error": "On oxides and halides in our tests, it missed measured formation enthalpies by 0.07 eV per atom and volumes by 1% on average. Its competing phases and elements may have used any of our builds. Put on one zero, their energies agreed within 0.13 meV per atom in nine of ten, but about one magnetic run in fifty ended in another state."}, "notes": ["The hull is built from a list of measured and predicted phases of these elements, in the same method. Most of those were relaxed by a learned potential and then loosely by DFT, which in a few left the potential's cell as it was.", "In our tests the cohesive energies of 22 transition metals missed by 0.4 eV per atom on average, and a compound carries its elements' errors in proportion.", "The formation energy is relative to fcc Sr (ferromagnetic in r²SCAN, unlike the real metal; the moments lower that metal by about 8 meV per Sr atom), hcp Sc (ferromagnetic in r²SCAN, unlike the real metal; the moments lower that metal by about 40 meV per Sc atom), hcp Ru and O₂ molecules.", "Its gap is called direct or indirect in the zone of the magnetic cell, which is twice as large as the crystal's primitive cell and folds its bands.", "The calculation leaves out spin–orbit coupling, which is strong on Ru, and can change or remove the moments, and with them the order and any gap.", "r²SCAN can choose the wrong magnetic order, or give one to a crystal that really has none."], "caution": "Some of these results are doubtful; see the notes after them.", "values": {"formation_energy_eV_per_atom": -2.765, "energy_above_hull_meV_per_atom": 8, "cohesive_energy_eV_per_atom": 5.86, "band_gap_eV": 0.62, "gap_is_direct": false, "least_direct_gap_eV": 0.95, "density_g_per_cm3": 5.45, "volume_Å3_per_atom": 12.71, "magnetic_order": "antiferromagnetic", "kind_of_order_is_decided_in_this_method": true, "net_moment_μB_per_formula_unit": 0.0, "dimensions_of_bonding": 3, "is_polar": false, "nearest_neighbours_Å": {"Ru–O": 1.93, "Sc–O": 2.06, "Sr–O": 2.82}, "neighbours": {"Sr": "12 O at 2.82 Å [SrO₁₂ cuboctahedron]", "Sc": "6 O at 2.06 Å [ScO₆ octahedron]", "Ru": "6 O at 1.93 Å [RuO₆ octahedron]", "O": "1 Ru at 1.93 Å, 1 Sc at 2.06 Å (Ru–O–Sc 180°) and 4 Sr at 2.82 Å"}, "shortest_distances_of_other_pairs_Å": {"Sr–Sc": 3.46, "Sr–Ru": 3.46, "Sr–Sr": 3.99, "Sc–Ru": 3.99}, "lowest_mixture_of_other_formulas": [{"formula": "Sr4Ru2O9", "space_group": "P321", "share_of_atoms": 0.75, "formation_energy_eV_per_atom": -2.319, "structure_is_from": "the Materials Project"}, {"formula": "Sc2O3", "space_group": "Ia-3", "share_of_atoms": 0.25, "formation_energy_eV_per_atom": -3.857, "structure_is_from": "the Materials Project"}], "energy_above_that_mixture_meV_per_atom": -61}, "structure": {"cell": {"a": 7.982}, "sites": [["Sr", "8c", 0.25, 0.25, 0.25], ["Sc", "4a", 0, 0, 0], ["Ru", "4b", 0.5, 0.5, 0.5], ["O", "24e", 0.2576, 0, 0]], "relaxed_in": "r²SCAN", "before_relaxation": {"source": "a calculated one from the Alexandria database", "space_group": "Fm-3m", "cell": {"a": 8.072}, "sites": [["Sr", "8c", 0.25, 0.25, 0.25], ["Sc", "4a", 0, 0, 0], ["Ru", "4b", 0.5, 0.5, 0.5], ["O", "24e", 0.2568, 0, 0]]}}, "notes_on_the_results": {"notes": ["A learned potential took the relaxation's first steps, and DFT finished it. Its relaxation looked for no distortion of lower symmetry, except any that an order of spins or orbitals brings. A separate calculation of its harmonic phonons, in the same method, gave an imaginary mode. That may mean that the crystal would distort at 0 K, but in a metal or a magnet it can also be only an error of that calculation. These values are for the structure as given.", "Through its 12 O, Sr shares faces with 6 Sr, 4 Sc and 4 Ru, and corners with 12 Sr. Through its 6 O, Sc shares faces with 8 Sr, and corners with 6 Ru. Through its 6 O, Ru shares faces with 8 Sr, and corners with 6 Sc.", "The crystal lies 8 meV per atom above another structure of this formula, one from OQMD in space group C2/m. That structure has a formation energy of −2.773 eV per atom and 12.7 Å³ per atom, and is listed with 10 atoms in its primitive cell. On its own mesh of k-points, that structure's gap is 0.8 eV in r²SCAN (a full calculation may find another magnetic order, and a gap that differs by about 1 eV).", "Without a U, the gap in r²SCAN of a compound with moments on an open d shell can be several times too narrow."]}, "run_times": {"relaxation_and_ground_state": ["The learned potential PET-MAD, first guess at the structure, which DFT may not use (10 atoms): 22 s on 4 vCPUs (AMD EPYC).", "r²SCAN single point, 9 runs: from 4 s (10 atoms, 5×5×5 k-mesh, light settings) to 17 s (20 atoms, 64 k-points, spin-polarised, light settings) on 4 vCPUs (AMD EPYC), summing to 95 s.", "r²SCAN single point (20 atoms, 150 k-points, spin-polarised): 15 s on 16 vCPUs (AMD EPYC).", "r²SCAN relaxation (10 atoms, 5×5×5 k-mesh, spin-polarised, 5 steps): 11 s on 4 vCPUs (AMD EPYC).", "r²SCAN relaxation (20 atoms, 150 k-points, spin-polarised, 4 steps): 16 s on 16 vCPUs (AMD EPYC).", "r²SCAN single point with band energies, 3 runs (20 atoms, 150 k-points, spin-polarised): from 10 s (bands at 19 k-points) to 24 s (bands at 80 k-points) on 16 vCPUs (AMD EPYC), summing to 46 s.", "Together these used 29 vCPU-minutes."]}}